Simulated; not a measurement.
{"compound": "Cu4(C3H5O2)3(O2CCF3)", "formula": "C11H15Cu4F3O8", "g_per_mol": 586.4, "ligands_with_charges_guessed_from_their_bond_lengths": {"C3H5O2": "CCC(=O)[O-], bound by 2 O to 2 metal atoms", "O2CCF3": "FC(F)(F)C(=O)[O-], bound by 2 O to 2 metal atoms"}, "crystal": "The start is a measured structure (at 173 K, Hietsoi et al., 2011, doi:10.1039/c1dt10848d; COD 7016554). Some of its sites were disordered, and only one of each was kept. As it's used here, it's in P-1 and is made of molecules, with 2 C11H15Cu4F3O8 in a primitive cell.", "method": "Plane-wave PAW DFT in VASP 6.6.1, at 520 eV, without spin–orbit coupling. rev-vdW-DF2 relaxed the crystal, with its cell and in its starting symmetry unless a mode at Γ proved clearly unstable, and the free molecule. r²SCAN-D4, r²SCAN+rVV10 and, in all but the dearest crystals, PBE0-D4 are single points on those structures. The compound is taken to stay this crystal and to evaporate whole: melting, other crystal forms, the loss of a ligand and decomposition weren't calculated, so a value doesn't show that it can be sublimed. Each molecule is in a cube that keeps it over 9 Å from its images, with a dipole correction. The crystal's k-mesh is 2×2×2 for its energies, in a primitive cell of 7.6×9.0×12.9 Å. PBE0's exact exchange is cut off at 7 Å in both phases. No larger or smaller molecule was tried in the vapour. Its vibrations weren't calculated, so it has no vapour pressure, and the crystal's stability is untested.", "known_errors": ["In a check against measurements, rev-vdW-DF2 met our marks for enthalpies and temperatures, but missed our mark for changes between like compounds. They're mostly halides, carbonyls, cyclopentadienyls and β-diketonates, with no amide or alkoxide. Some vibrations, single points and gases' shapes were redone after its first scores.", "On 69 measured crystals the enthalpy's mean error was 13% in rev-vdW-DF2, 13% in r²SCAN-D4, 19% in r²SCAN+rVV10 and 11% in PBE0-D4, with biases of +8%, +3%, +17% and +3%. Part of that is the measurements', as two of one compound differ by 13% on average, in the 39 that have several. In rev-vdW-DF2 the change between 92 like pairs was off by 14 kJ/mol (81% of its mean size), with the right sign in 40 of the 53 changes of 10 kJ/mol or more.", "On 29, the kelvins at which a measured pressure is reached were off by 8%, 12%, 8% and 12%, in that order of methods, and the pressures by a mean 1.0, 1.6, 1.0 and 1.7 powers of ten. For the 16 metal-organics, hypothetical packings included, log10 of the calculated pressure over the measured one averaged +1.2, +1.9, +0.1 and +2.4, and 9 M(acac)3's entropies of sublimation were 12 to 20% too high, which r²SCAN+rVV10's high enthalpies offset.", "Hypothetical packings were off by 24% in 25 enthalpies and 15% in 6 temperatures, in rev-vdW-DF2. The worst temperature, ZrBr4's, was off by -44%.", "A second DFT program, our DFT code, repeated 44 early crystals' static energies on the same structures. It differed by a mean 1.5% in r²SCAN+rVV10, but was always lower in rev-vdW-DF2: by 4 to 7% for compounds with carbon, and by up to 18% for halides.", "In small crystals, 680 eV (six tested) or finer grids (five) moved the static energies by 0.6% at most. Another 3 Å on the least vacuum and the mesh's least repeat (eleven) moved them by up to 0.3%, or 2% in SbI3. A larger cell for the vibrations moved six crystals' entropies by up to 1.6%, and their lowest optical modes by up to 7%, but in 39 whose first cell had forces of over 0.04 eV/Å it moved the entropy by up to 6%, and in 17 of those a low mode by 10 to 58%. ", "For a random 30 early molecules of over 35 atoms, a longer search of the gas's shapes, from another seed, gained at most 0.6 kJ/mol (0.3% of the static energy). "], "spin": {"net_unpaired_electrons": "0", "about": "No other spin of the crystal's own molecule was calculated."}, "sublimation": [{"change": "Cu4(C3H5O2)3(O2CCF3), crystal → Cu4(C3H5O2)3(O2CCF3), gas", "static_energy_kJ_per_mol": {"rev-vdW-DF2": 171.8, "r²SCAN-D4": 195.5, "r²SCAN+rVV10": 215.8, "PBE0-D4": 183.0, "range": "44.0 kJ/mol, 23% of their mean size"}, "enthalpy_at_298_K_kJ_per_mol_guessed_as_2RT_less": {"rev-vdW-DF2": 166.8, "r²SCAN-D4": 190.5, "r²SCAN+rVV10": 210.8, "PBE0-D4": 178.1, "range": "44.0 kJ/mol, 24% of their mean size"}}], "parts_of_the_first_static_energy_kJ_per_mol": {"parting_the_rigid_molecules_in_rev-vdW-DF2": 185.6, "their_relaxing_in_the_gas_in_rev-vdW-DF2": -13.8, "the_D4_term_of_r²SCAN-D4": 98.6, "the_D4_term_of_PBE0-D4": 183.0}, "in_rev-vdW-DF2": {"mean_bonds_Å": {"measured": {"Cu–O": 1.875, "Cu to Cu (bridged, and perhaps no bond)": 2.765}, "relaxed_crystal": {"Cu–O": 1.879, "Cu to Cu (bridged, and perhaps no bond)": 2.666}, "gas": {"Cu–O": 1.858, "Cu to Cu (bridged, and perhaps no bond)": 2.638}}, "crystal": {"density_g_per_cm3": 2.342, "short_contacts_between_molecules_Å": {"O···H": 2.34, "H···H": 2.07, "C···H": 2.7, "Cu···Cu": 3.32}, "space_group": "P-1", "hall_symbol": "-P 1", "cell_Å_and_degrees": [7.563, 9.007, 12.868, 79.254, 74.892, 87.37], "fractional_sites": "Cu 0.2870 0.5937 0.4474; Cu 0.9780 0.7291 0.4103; Cu 0.5088 0.7397 0.5186; Cu 0.1987 0.8754 0.4900; F 0.3575 0.6598 0.0614; F 0.5546 0.8074 0.0930; F 0.2947 0.8998 0.0646; O 0.3811 0.6612 0.2940; O 0.1145 0.7677 0.2643; O 0.2065 0.4950 0.5953; O 0.8314 0.6984 0.5538; O 0.3942 0.6280 0.6552; O 0.0242 0.8121 0.6234; O 0.6253 0.8652 0.3877; O 0.3617 0.9812 0.3646; C 0.2816 0.7327 0.2364; C 0.2673 0.5314 0.6718; C 0.8804 0.7366 0.6340; C 0.5351 0.9599 0.3341; C 0.3734 0.7773 0.1127; C 0.2355 0.5177 0.8764; C 0.7890 0.7590 0.8360; C 0.8294 0.0068 0.1780; C 0.1864 0.4507 0.7872; C 0.7598 0.6814 0.7466; C 0.6366 0.0578 0.2286; H 0.3844 0.5186 0.8659; H 0.1722 0.4504 0.9572; H 0.1863 0.6346 0.8762; H 0.9283 0.7403 0.8467; H 0.6911 0.7148 0.9142; H 0.7695 0.8817 0.8160; H 0.9176 0.0040 0.2339; H 0.8298 0.8936 0.1575; H 0.8904 0.0852 0.1016; H 0.2353 0.3331 0.7889; H 0.0371 0.4440 0.7997; H 0.6171 0.6888 0.7407; H 0.7868 0.5588 0.7649; H 0.5491 0.0688 0.1712; H 0.6411 0.1716 0.2485"}, "gas": {"Cu4(C3H5O2)3(O2CCF3)": {"search": "The learned potential OrbMol-v2 relaxed 24 shaken starts, with any groups turned, and no other isomer tried. DFT relaxed the shape that it has in the crystal's start, and the potential's lowest. The second ended lower, by 0.8 kJ/mol.", "ligand_atoms_at_bonding_distance": "Cu has 2 O (×4)", "dipole_D": 3.77, "structure_Å": "Cu -0.209 -0.620 1.153; Cu -1.676 -1.006 -1.041; Cu 1.354 1.492 1.255; Cu -0.090 1.086 -0.903; F 1.269 -4.797 -0.579; F 2.836 -3.280 -0.865; F 1.493 -3.790 -2.521; O 0.865 -1.959 0.391; O -0.461 -2.357 -1.424; O -1.322 0.405 2.241; O -3.049 0.199 -0.784; O 0.098 2.165 2.430; O -1.678 1.989 -0.527; O 2.778 0.964 0.208; O 1.512 0.430 -1.597; C 0.561 -2.527 -0.697; C -1.003 1.566 2.674; C -2.826 1.431 -0.516; C 2.624 0.481 -0.967; C 1.556 -3.607 -1.182; C -1.670 3.699 3.923; C -3.735 3.745 0.096; C 3.668 -0.493 -3.093; C -2.021 2.265 3.547; C -4.030 2.271 -0.153; C 3.856 -0.078 -1.638; H -0.728 3.743 4.485; H -2.465 4.135 4.545; H -1.550 4.326 3.028; H -3.005 3.874 0.908; H -4.657 4.276 0.372; H -3.315 4.223 -0.799; H 4.609 -0.894 -3.496; H 2.895 -1.268 -3.191; H 3.363 0.361 -3.714; H -2.151 1.636 4.445; H -2.987 2.208 3.017; H -4.770 2.136 -0.960; H -4.483 1.793 0.733; H 4.652 0.676 -1.528; H 4.178 -0.934 -1.019"}}}, "run_times": ["r²SCAN single point on a molecule, to choose its spin, in VASP (41 atoms): 131 s on 16 vCPUs (AMD EPYC).", "rev-vdW-DF2 relaxation of a crystal and its cell in VASP (82 atoms): 5,296 s on 16 vCPUs (Intel Xeon).", "single points on a crystal, up to r²SCAN+rVV10, in VASP (82 atoms): 699 s on 16 vCPUs (AMD EPYC).", "single points on a crystal, up to PBE0, in VASP (82 atoms): 9,836 s on 32 vCPUs (AMD EPYC).", "rev-vdW-DF2 single point on a molecule in its crystal's shape, in VASP (41 atoms): 217 s on 16 vCPUs (AMD EPYC).", "a search of a molecule's shapes, with the learned potential OrbMol-v2 (41 atoms): 141 s on 8 vCPUs (AMD EPYC).", "rev-vdW-DF2 relaxation of a molecule in VASP, 2 runs (41 atoms): 1,623 to 2,914 s each on 16 vCPUs (AMD EPYC, Intel Xeon).", "single points on a molecule, up to r²SCAN+rVV10, in VASP (41 atoms): 1,518 s on 16 vCPUs (AMD EPYC).", "single points on a molecule, up to PBE0, in VASP (41 atoms): 629 s on 16 vCPUs (Intel Xeon)."]}